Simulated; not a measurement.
{"formula": "Fe(BF4)2", "space_group": "C2/m", "property": "electric field gradients and quadrupole couplings", "method": {"name": "r²SCAN+U+rVV10 (U = 2.5 eV on Fe)", "program": "dft", "known_error": "In our tests on 74 crystals, none a known magnet or with a U, 83 quadrupole couplings lay typically 10% from the measured ones, but small ones can be far off, and in four salts with nearly degenerate d orbitals Fe's Mössbauer splittings were mostly 1.6 to 3 times too large."}, "notes": ["The gradients are for atoms at rest. Vzz is the tensor's principal value of largest size. A coupling is the size of eQVzz/h, for the isotope's tabulated quadrupole moment Q (Stone, IAEA, INDC(NDS)-0833, 2021). A site's number counts its element's sites in the structure's order.", "The gradients are those of the magnetic state, whose order, uneven filling of the orbitals or slight distortion can give a site a gradient or an asymmetry that the structure's symmetry forbids. Where it makes a site's atoms differ, the largest is given. An NQR line leaves out the hyperfine field of that order, which would split it.", "The remaining notes are on the crystal's structure and ground state.", "In our tests on five chlorides and bromides, the gap in r²SCAN with a U was up to 1.5 eV too narrow. We have tested no fluoride, whose gap may be several eV too narrow.", "r²SCAN+U+rVV10 can choose the wrong magnetic order, or give one to a crystal that really has none."], "caution": "The crystal's structure or ground state is in some doubt; see the notes after the results.", "structure": {"cell": {"a": 9.379, "b": 5.655, "c": 4.838, "beta": 103.61}, "sites": [["Fe", "2a", 0, 0, 0], ["B", "4i", 0.1982, 0, 0.6709], ["F", "4i", 0.1578, 0, 0.3658], ["F", "4i", 0.3454, 0, 0.7611], ["F", "8j", 0.1295, 0.1966, 0.7686]], "relaxed_in": "r²SCAN+U+rVV10 (U = 2.5 eV on Fe)", "starting_structure": "a calculated one from the Alexandria database"}, "values": {"sites": {"Fe": {"Vzz_1e21_V_per_m2": 17.4, "asymmetry": 0.17}, "B": {"Vzz_1e21_V_per_m2": -0.78, "asymmetry": 0.36, "Vzz_axis": "towards a neighbouring F", "isotope": "11B", "quadrupole_coupling_size_MHz": 0.769, "highest_NQR_line_MHz": 0.393}, "F1": {"Vzz_1e21_V_per_m2": 16.9, "asymmetry": 0.05}, "F2": {"Vzz_1e21_V_per_m2": 15.0, "asymmetry": 0.11}, "F3": {"Vzz_1e21_V_per_m2": 13.0, "asymmetry": 0.43}}}, "ground_state": {"method": "r²SCAN+U+rVV10", "program": "dft", "energy_above_hull_meV_per_atom": 27, "magnetic_order": "antiferromagnetic", "kind_of_order_is_decided_in_this_method": false}, "notes_on_the_results": {"notes": ["By Löwdin's projections, B's p orbital along the axis of Vzz holds 0.53 electrons, and the two across it 0.51 each on average. These counts move charge from anions to cations, so they compare only between sites with like neighbours, and to about 0.03 electron. In our tests an imbalance of under 0.2 electron followed the gradient poorly.", "The remaining notes are on the crystal's structure and ground state.", "The magnetic order is undecided, since the lowest states are too close to rank with confidence.", "The gap depends on the order: in r²SCAN+U+rVV10 and on the same k-points, another state, with a net moment of 4.0 μB per formula unit, has a gap that is 0.06 eV narrower.", "The electrons with a U may settle in several states, and this is the lowest that a search found in this cell."]}, "run_times": {"this_property": ["r²SCAN+U+rVV10 single point with electric field gradients (22 atoms, 192 k-points, spin-polarised): 43 s on 16 vCPUs (AMD EPYC).", "r²SCAN+U+rVV10 single point (22 atoms, 192 k-points, spin-polarised): 63 s on 16 vCPUs (AMD EPYC).", "Together these used 28 vCPU-minutes."]}}